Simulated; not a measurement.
{"step": "cyclo[CH(SiI3)CHCHCHCH]* → cyclo[CH(SiI2)CHCHCHCH]* + I*", "face": "Mo₃Si(110)", "about": "Part of a network of reactions for the thermal atomic layer deposition of Mo3Si on itself. The slab was cut from the crystal at rev-vdW-DF2's lattice (a = 4.891 Å), and is 6.7 Å thick, with its lowest 44% of atoms held and Si outermost. In rev-vdW-DF2 it had the lowest surface energy of 15 endings of 5 low-index faces that aren't polar, each in its smallest cell, at chemical potentials midway between those of the film's equilibria with its two neighbouring solids. In rev-vdW-DF2's tests of this slab with Cl, CO and an adatom, a finer k-mesh than the energies' moved an energy of adsorption by up to 0.008 eV (0.5%), a wider cell (where the site was the same) by 0.005 eV (0.3%), and more held layers by 0.05 eV (3.1%), where the percentages are of those energies' mean size.", "method": "Plane-wave PAW DFT in our DFT code. rev-vdW-DF2 made the structures and vibrations, from starts that learned potentials proposed, and r²SCAN+rVV10, optB88-vdW and RPBE are single points on those structures. optB88-vdW is close kin to rev-vdW-DF2, so their agreement shows little, and RPBE has no dispersion, so it binds large fragments too weakly. A star marks what is adsorbed. Each fragment is alone in its cell on a clean face, where a film that grows is crowded and rough. Energies are electronic, with no zero-point energy unless they say so. The slab is Mo48Si24, with its lowest 32 atoms held, in a cell of 1.35 nm² by 25 Å, with a dipole correction. Its k-mesh is 2×2 shifted for structures and 3×3 shifted for energies, which are extrapolated from a Gaussian smearing of 0.2 eV. Each energy had a search for lower electronic states. rev-vdW-DF2's also tested for a magnet, and the other methods have spin only where it found one. Wavenumbers are with the slab held still, so by the reduced mass the stretch of a bond to one of its atoms is too low, by up to about half where that atom is much the lighter. Reactants and products are each at their lowest found, and apart, from runs that aren't among those timed here. For a metal complex that any cycle doses, a whole silane, H2, O2, O3 and N2O, that is only among the forms in which it lands from the gas. Free molecules and solids were relaxed in rev-vdW-DF2 too, in cells and meshes of their own, and each method has one cutoff for them and the slab. Atoms count as bonded within 1.22 times the sum of their covalent radii plus 0.1 Å, and hollows of different stacking aren't told apart.", "search": "The learned potential PET-MAD began 18 scans and 40 guesses with the bonds half made, and refined the lowest, which it also tried at 24 other places. Another learned potential climbed from 32 copies of the lowest tops. DFT tried 3 of the lowest paths, and a lower one may exist. Moves between sites and conformers are taken to be faster than the step. One calculator jumped between all these structures, which is the likely cause of any warning on its trajectory's energy.", "known_errors": ["Against 15 barriers of small molecules on Ru, Rh, Ir and NiAl, derived from measurements (three are those of functionals that match molecular beams, one of them RPBE), the mean absolute error was 0.41 eV (46% of the mean size) in rev-vdW-DF2, 0.50 (55%) in r²SCAN+rVV10, 0.35 (39%) in optB88-vdW and 0.16 (18%) in RPBE. On average rev-vdW-DF2 put the 7 from the gas 0.56 eV (77%) too low, the 5 splittings on the surface 0.29 eV (31%) too low and the 3 recombinations 0.28 eV (22%) too high. In rev-vdW-DF2, 29 differences between them of over 0.2 eV (0.87 on average) were 58% off, and 86% had the right sign. So rev-vdW-DF2 missed our pass mark (0.2 eV and 25%, with differences under 50% off and 85% right in sign). RPBE met it. Trends between faces are barely tested. No measured case had a halogen, a precursor or a large ligand, or was on Mo or a silicide.", "A random 162 steps were searched again on PET-MAD alone, about three times as hard and from another seed. In rev-vdW-DF2 its top was over 0.1 eV lower (about 14% of a typical barrier) in 24, and that much higher in 11. Only 10 of the lower ones were converged saddles that lead to the products, and those were at most 0.5 eV lower.", "As a test of the program alone, VASP made r²SCAN+rVV10 single points on the same structures for 1099 steps of smaller fragments without spin. Its barriers differed from our DFT code's by a mean 0.004 eV (0.6% of their mean size), and by at most 0.03."], "outcome": "The top is a saddle that was converged on DFT's forces, with a negative curvature along its mode. DFT relaxations from its two sides gave the structures before and after it. Those could stop at 0.05 eV/Å, so either may be a shelf and no true minimum.", "top_above_the_reactants_eV": {"rev-vdW-DF2": 0.42, "r²SCAN+rVV10": 0.41, "optB88-vdW": 0.39, "RPBE": 0.5, "range": "0.11 eV, 26% of their mean size (0.03 eV without RPBE)"}, "top_above_the_free_molecule_eV": {"rev-vdW-DF2": -1.94, "r²SCAN+rVV10": -1.9, "optB88-vdW": -1.98, "RPBE": -0.08, "range": "1.90 eV, 129% of their mean size (0.08 eV without RPBE)", "signs": "agree"}, "reaction_energy_eV": {"rev-vdW-DF2": -1.02, "r²SCAN+rVV10": -1.04, "optB88-vdW": -0.89, "RPBE": -0.56, "range": "0.48 eV, 55% of their mean size (0.15 eV without RPBE)", "signs": "agree"}, "rates": {"about": "By transition-state theory, at kT/h over the highest in free energy of the top and the two sides, with no tunnelling, diffusion or count of equivalent paths. Where two fragments meet, a constant is per site, and is to be multiplied by both coverages. The adsorbate's atoms vibrate harmonically on a rigid slab, with imaginary modes and those under 50 cm⁻¹ raised to that, which understates the entropy of what is loosely bound.", "°C": [200, 300, 400], "forward": {"rev-vdW-DF2_zero_point_change_to_the_top_eV": -0.01, "rev-vdW-DF2_prefactor_over_the_top_at_300_°C_per_s": "4.9e+12", "log10_rate_constant_per_s": {"rev-vdW-DF2": [8.3, 9.1, 9.6], "r²SCAN+rVV10": [8.4, 9.2, 9.7], "optB88-vdW": [8.6, 9.3, 9.8], "RPBE": [7.4, 8.3, 9.0], "range": [1.2, 1.0, 0.8], "range_without_RPBE": [0.3, 0.2, 0.2]}}, "backward": {"rev-vdW-DF2_zero_point_change_to_the_top_eV": 0.04, "rev-vdW-DF2_prefactor_over_the_top_at_300_°C_per_s": "1.2e+14", "log10_rate_constant_per_s": {"rev-vdW-DF2": [-1.7, 1.1, 3.1], "r²SCAN+rVV10": [-1.7, 1.1, 3.1], "optB88-vdW": [0.0, 2.5, 4.3], "RPBE": [2.3, 4.4, 5.9], "range": [4.0, 3.3, 2.8], "range_without_RPBE": [1.7, 1.4, 1.2]}}, "from_the_gas": {"about": "Of an ideal gas that is trapped at every collision, and then either leaves or takes this step, on 15 sites a nm².", "collisions_per_site_and_s_at_10_Pa": [3700.0, 3400.0, 3100.0], "log10_chance_per_collision": {"rev-vdW-DF2": [0.0, 0.0, 0.0], "r²SCAN+rVV10": [0.0, 0.0, 0.0], "optB88-vdW": [0.0, 0.0, 0.0], "RPBE": [-5.6, -5.6, -5.5], "range": [5.6, 5.6, 5.5], "range_without_RPBE": [0.0, 0.0, 0.0]}}}, "in_rev-vdW-DF2": {"apart": {"cyclo[CH(SiI3)CHCHCHCH]*": "I to 1 Mo (×3); Si to 1 Si", "I*": "I to 1 Mo and 1 Si", "cyclo[CH(SiI2)CHCHCHCH]*": "I to 1 Mo; Si to 1 Mo and 1 Si; C to 1 Mo (×2); C to 1 Mo and 1 Si; C to 1 Si"}, "along_the_path": {"before": {"eV_against_the_top_on_the_structures_mesh": -0.41, "parting_Si2–I3_Å": 2.71, "bonded": "I to 1 Mo (×3); Si to 1 Si"}, "top": {"eV_against_the_top_on_the_structures_mesh": 0.0, "parting_Si2–I3_Å": 4.05, "bonded": "I to 1 Mo (×2); Si to 1 Si; I to 1 Mo and 1 Si"}, "after": {"eV_against_the_top_on_the_structures_mesh": -0.15, "parting_Si2–I3_Å": 4.4, "bonded": "I to 1 Mo (×2); Si to 1 Si; I to 2 Mo and 1 Si"}}, "at_the_top": {"bonds_to_the_slab_Å": {"I1–Mo(s)": [3.0], "Si2–Si(s)": [2.4], "I3–Si(s)": [2.7], "I3–Mo(s)": [2.98], "I4–Mo(s)": [2.94]}, "own_bonds_Å": {"I1–Si2": 2.65, "Si2–I4": 2.58, "Si2–C5": 1.97, "C5–C7": 1.48, "C7–C9": 1.38, "C9–C11": 1.44, "C5–C13": 1.47, "C11–C13": 1.37}, "bader_charge_e": -0.63, "bader_charges_e": {"I1": -0.36, "Si2": 1.04, "I3": -0.36, "I4": -0.38, "C5": -0.57, "C7": -0.1, "C9": -0.03, "C11": -0.03, "C13": -0.07}, "work_function_eV": {"clean": 4.7, "with_it": 4.22}, "d_band_centre_of_the_bonded_atoms_when_clean_eV": -0.28, "largest_move_of_a_slab_atom_Å": 0.15, "wavenumbers_cm-1": "23i 34 41 45 50 63 70 74 80 85 90 100 117 147 166 262 293 425 569 650 713 745 809 812 855 889 914 953 977 1034 1071 1100 1217 1280 1380 1406 1513 3037 3100 3119 3142 3147", "structure_Å": "I1 0.00 0.00 2.57; Si2 1.88 1.87 2.46; I3 -1.78 3.59 2.15; I4 3.87 0.23 2.38; C5 2.24 2.84 4.13; H6 2.42 2.11 4.92; C7 3.36 3.62 3.55; H8 4.37 3.25 3.39; C9 2.88 4.87 3.22; H10 3.44 5.66 2.73; C11 1.50 4.97 3.62; H12 0.86 5.84 3.45; C13 1.12 3.79 4.21; H14 0.14 3.54 4.62; Mo(s) 0.12 -0.02 -0.43; Si(s) 1.65 2.21 0.10; Mo(s) -0.74 3.02 -0.58; Si(s) -2.35 5.04 -0.05; Mo(s) 3.31 0.18 -0.51"}}, "run_times": ["a search for a fragment's poses with the learned potential PET-MAD (86 atoms): 947 s on 16 vCPUs (AMD EPYC).", "a search for a step's saddles with the learned potential PET-MAD (86 atoms): 1,223 s on 16 vCPUs (AMD EPYC).", "rev-vdW-DF2 search for a saddle and its ends in our DFT code, with the learned potential PET-MAD choosing the steps, 2 runs (86 atoms): 489 to 623 s each on 16 vCPUs (AMD EPYC).", "rev-vdW-DF2 relaxation of a slab in our DFT code (72 atoms): 31 s on 16 vCPUs (AMD EPYC).", "rev-vdW-DF2 single point on a slab in our DFT code, with a search for lower electronic states, 3 runs (72 to 86 atoms): 15 to 299 s each on 16 vCPUs (AMD EPYC).", "r²SCAN+rVV10 single point on a slab in our DFT code, with a search for lower electronic states, 2 runs (72 to 86 atoms): 108 to 174 s each on 16 vCPUs (AMD EPYC).", "optB88-vdW single point on a slab in our DFT code, with a search for lower electronic states, 2 runs (72 to 86 atoms): 43 to 65 s each on 16 vCPUs (AMD EPYC).", "RPBE single point on a slab in our DFT code, with a search for lower electronic states, 2 runs (72 to 86 atoms): 35 to 130 s each on 16 vCPUs (AMD EPYC, Intel Xeon).", "searches for saddles and their ends with a learned potential, and not DFT (86 atoms): 23 s on one shared H100.", "rev-vdW-DF2 force constants of an adsorbate by finite differences in our DFT code, 3 runs (86 atoms): 419 to 546 s each on 16 vCPUs (AMD EPYC)."]}